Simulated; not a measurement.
{"formula": "Ba4CaTa3O12", "space_group": "Im-3m", "property": "orbital make-up of the electronic states", "method": {"name": "r²SCAN, with Löwdin's projections of the states", "program": "our DFT code", "known_error": "In our tests on 61 crystals, our DFT code and VASP agreed within 0.05 eV on a centre and 1 point on a share nine times in ten, but another choice of orbitals often changes a share by 10 to 60% of itself, and typically moves a centre by 0.1 eV, or by 0.3 for an early metal's d and 0.7 for a metal's p."}, "notes": ["Our DFT code projects the states on free atoms' orbitals, made orthogonal by Löwdin's method, and our own script averages over energy, so counts and shares are approximate.", "A shell's centre is the mean energy of the middle 80% of its filled states, over all its element's atoms, and its marks are the means around their 10% and 90% points. Its count includes its share of the bonds, so a formally empty shell has one too.", "What a shell has below the lowest energy that is counted, as in the 2s bands of N, O and F, is left out, so its count can be short.", "Energies are from the Fermi level, and states are counted down to −12 eV, or −17 for Ba 5p. A shell may have gaps between its marks, so its centre is a mean and needn't be a level. Weight in a distant band can pull a mark far out, and the centre too.", "Densities of states are of both spins, and are converged to about 5%, except beside narrow peaks and in dips. Those at the Fermi level are averaged over about 0.1 eV, so beside a steep edge they take in its tail.", "The rest of the states lies in shells that aren't named, such as most elements' outer s, or in no orbital, as between the atoms. Most metals' empty p shells aren't projected on, so their neighbours' counts and shares take in part of that weight.", "The empty d shells of Ba and Ca are projected on for the shares, and not for the counts.", "The d shells of Ba and Ca are wide enough to take in part of the neighbours' states, so their weight at the Fermi level can be too high.", "These states are calculated without spin–orbit coupling, which would split Ba 5p and Ta 5d."], "caution": "The crystal's structure or ground state is in some doubt; see the notes after the results.", "values": {"filled_shells": {"Ba 5p": {"electrons_per_atom": 5.9, "centre_eV": -14.44, "lower_mark_eV": -14.7, "upper_mark_eV": -13.5}, "Ta 5d": {"electrons_per_atom": 2.5, "centre_eV": -6.84, "lower_mark_eV": -8.3, "upper_mark_eV": -2.5}, "O 2p": {"electrons_per_atom": 5.1, "centre_eV": -5.75, "lower_mark_eV": -7.7, "upper_mark_eV": -4.4}}, "states_at_the_fermi_level_per_eV_per_atom": 0.27, "mean_states_per_eV_per_atom_in_ranges_from_the_fermi_level": {"−1.5 to 0 eV": 0.033, "−0.3 to 0 eV": 0.16, "0 to 0.3 eV": 0.37, "0 to 1.5 eV": 0.3}, "shares_at_the_fermi_level_percent": {"Ta 5d": 75, "O 2p": 14, "Ba 5d": 6, "Ca 3d": 4, "the rest": 2}, "states_at_the_fermi_level_per_eV_per_atom_of_its_element": {"Ba 5d": 0.075, "Ca 3d": 0.19, "Ta 5d": 1.36, "O 2p": 0.064}}, "structure": {"cell": {"a": 8.318}, "sites": [["Ba", "8c", 0.25, 0.25, 0.25], ["Ca", "2a", 0, 0, 0], ["Ta", "6b", 0, 0.5, 0.5], ["O", "12d", 0.25, 0, 0.5], ["O", "12e", 0.2684, 0, 0]], "relaxed_in": "r²SCAN", "starting_structure": "a calculated one from the Alexandria database"}, "ground_state": {"method": "r²SCAN", "program": "our DFT code", "energy_above_hull_meV_per_atom": 50, "magnetic_order": "none"}, "notes_on_the_results": {"notes": ["Within 1.5 eV of the Fermi level the density of states, per eV and atom and averaged over about 0.1 eV, is highest (0.64) at +1.35 eV. Unaveraged, it is under 0.002, as in a gap or a very light band, from about −4.03 to −0.38 eV.", "The remaining notes are on the crystal's structure and ground state.", "The ground state's Fermi level lies about 0.3 eV above a gap of about 3.7 eV, with 1 electron between them for every 20 atoms. A functional without exact exchange, or a high symmetry, can spread out a carrier that the real crystal traps."]}, "run_times": {"this_property": ["Our DFT code, r²SCAN single point with density of states, 2 runs (20 atoms, 6×6×6 k-mesh, 11×11×11 k-mesh for the density of states): 21 to 35 s each on 16 vCPUs (Intel Xeon).", "Of these, the runs added for the analysis of the shells (methods run: r²SCAN) used 5.6 vCPU-minutes.", "Of these, the runs added for the analysis of the Fermi level (methods run: r²SCAN) used 9.3 vCPU-minutes.", "A calculation may also rest on runs that weren't added for it."]}}